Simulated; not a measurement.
{"formula": "Cs4Ru2OCl10", "space_group": "Pbca", "property": "effective masses", "method": {"name": "r²SCAN+rVV10 without spin–orbit coupling or phonons, as the bare bands' conductivity masses, averaged over each edge's carriers at 300 K", "program": "The DFT code and BoltzTraP2 26.3.1"}, "notes": ["A carrier's mass is the harmonic mean over directions.", "The distance to the next band is the least at one k-point, among the states within 0.1 eV of the edge.", "A density-of-states mass gives the effective density of states at 300 K, and can lie under the conductivity mass where a band isn't parabolic.", "Values are capped at 50 mₑ. A heavier mass is only rough, and the interpolation's noise can make it far too light."], "caution": "Some of these results are doubtful; see the notes after them.", "values": {"electron_mass_mₑ": 37, "electron_masses_by_direction_mₑ": {"along b": 23, "along a": 28, "along c": "over 50"}, "electron_density_of_states_mass_mₑ": 23, "effective_density_of_conduction_states_at_300_K_per_cm3": 2.8e+21, "conduction_bottom_at": "Γ", "distance_to_the_next_conduction_band_eV": 0.0, "hole_mass_mₑ": 17, "hole_masses_by_direction_mₑ": {"along b": 12, "along a": 19, "along c": 28}, "hole_density_of_states_mass_mₑ": 7.7, "effective_density_of_valence_states_at_300_K_per_cm3": 5.3e+20, "valence_top_at": "Γ", "distance_to_the_next_valence_band_eV": 0.0}, "structure": {"cell": {"a": 11.454, "b": 13.817, "c": 12.507}, "sites": [["Cs", "8c", 0.0197, 0.1455, 0.2766], ["Cs", "8c", 0.2122, 0.6378, 0.8966], ["Ru", "8c", 0.0909, 0.5916, 0.5557], ["O", "4a", 0, 0, 0], ["Cl", "8c", 0.0179, 0.0965, 0.7817], ["Cl", "8c", 0.0281, 0.2187, 0.0128], ["Cl", "8c", 0.2086, 0.7146, 0.6297], ["Cl", "8c", 0.2101, 0.6033, 0.4006], ["Cl", "8c", 0.2251, 0.0185, 0.1338]], "relaxed_in": "r²SCAN+rVV10", "starting_structure": "a measured one from the Crystallography Open Database"}, "ground_state": {"method": "r²SCAN+rVV10", "program": "dft", "energy_above_hull_meV_per_atom": 28, "magnetic_order": "none"}, "notes_on_the_results": {"notes": ["Electrons, whose edge lies at Γ: 23.1 mₑ along b, 27.9 along a and 340 along c, with a harmonic mean of 36.6. Their density-of-states mass, with all bands and valleys, is 22.9 mₑ. Three bands meet at the edge, to within 5 meV.", "The gap of these bands, 0.84 eV, is well under HSE06's with spin–orbit coupling, 1.58, but HSE06 can overstate the gaps of such compounds, so either may be the nearer.", "The interpolation failed our checks on a uniform k-mesh of 36 points, so these masses are from one of 96, with any finer points near the band edges.", "The remaining notes are on the crystal's structure and ground state.", "At its size, the gap in r²SCAN+rVV10 is typically 20 to 40% too narrow, by our tests, and can be under half the real one."], "on_the_method": {"known_error": "We have no test on bands as narrow as its electrons' and holes', whose masses depend strongly on the functional, and whose real carriers often hop as small polarons."}}, "run_times": {"this_property": ["r²SCAN+rVV10 single point with band energies, 13 runs (68 atoms, 24 k-points): from 56 s (bands at 26 k-points) to 8.2 min (bands at 160 k-points) on 16 vCPUs, summing to 45 min.", "BoltzTraP2, band interpolation and Boltzmann transport, 2 runs (68 atoms, 24 bands): 3 s (41 irreducible k-points) and 3 s (210 irreducible k-points) on 4 vCPUs (AMD EPYC).", "Together these used 12 vCPU-hours."]}}